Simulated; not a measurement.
{"reaction": "GaMe2(OMe) → GaMe(OMe) + Me", "what": "Loss of Me from methoxodimethylgallium as a radical, in the gas", "ligands": {"Me": "methyl", "OMe": "methoxo"}, "about": "Each species is calculated as one uncharged molecule in vacuum, in its lowest form found, whatever its form in a real solid, liquid or vapour. Molecules are chosen to fill series, and some have never been made.", "series": ["Loss of Me from MMe2(OMe) as a radical, in the gas", "Loss of X from Ga(OMe)X2 as a radical, in the gas", "Loss of Me from GaMe2Z as a radical, in the gas", "Loss of Me from GaMeₙ(OMe)₃₋ₙ as a radical, in the gas"], "method": {"program": "The DFT code, in Gaussian basis sets, with all electrons and scalar relativity (X2C).", "structures": "Shapes, conformers and spins were searched with the learned potential OrbMol-v2. The lowest few of each spin were then relaxed in PBE0-D3(BJ), which also gave the harmonic vibrations. That used x2c-TZVPPall on C and H, and the energies' basis on other atoms.", "energies": "Single points on those structures, each with a search for lower electronic states, in x2c-TZVPPall (quadruple zeta from K on) with added diffuse functions, and with no counterpoise correction. Open shells are unrestricted, and so is a singlet where that lowers it. Each species has the spin that is lowest in ωB97M-V, which is the main method. ωB97M(2) is a double hybrid.", "CCSD(T)": "On restricted Hartree–Fock orbitals, in x2c-TZVPPall, plus MP2's change on going to x2c-QZVPPall with added diffuse functions. Hf to Hg instead have cc-pwCVTZ-PP and cc-pwCVQZ-PP, with core potentials. The valence is correlated, with any shells just under it, and the rest is frozen. It isn't extrapolated to a complete basis.", "thermal_terms": "An ideal gas at 1 bar, of rigid rotors with PBE0-D3(BJ)'s unscaled harmonic vibrations. The entropy of modes under about 100 cm⁻¹ is damped by Grimme's formula. Only one conformer counts, so entropies and free energies of floppy molecules are rough. All the methods share these terms, and the spin–orbit shift.", "charges_and_bond_orders": "Intrinsic charges and spin populations come from the DFT code's own form of intrinsic atomic orbitals, and bond orders are Wiberg–Mayer indices in similar orbitals.", "spin_orbit_coupling": "Only degenerate radicals' first-order lowering is counted, from their PBE0 orbitals, or for a free atom from the DFT code's built-in PBE atom."}, "check_against_measurements": "This reaction counts as unchecked, as the check had too few cases like it. On 36 measured main-group bond enthalpies (nearly all to H, halogens or alkyls, and none of them to Ga or In), ωB97M-V is off by a mean of 10 kJ/mol (3.1%), and passes the marks that were set beforehand.", "check_of_the_search": "Of 139 random reactions that were searched again, with 2.5 times the effort and other random starts, 0 of 263 species and 2 of 32 saddles came out over 4 kJ/mol lower. The largest fall in a barrier was 41 kJ/mol (13%). The reaction enthalpies moved by a mean of 0.1 kJ/mol (0.04%). That leaves out 1 whose repeat hadn't ended.", "products_less_reactants": {"enthalpy_at_298_K_kJ_per_mol": {"ωB97M-V": 314.5, "PBE0-D3(BJ)": 303.8, "r²SCAN-D4": 287.7, "ωB97M(2)": 318.0, "CCSD(T)": 317.2}, "agreement": "The 5 values agree on its sign. They span 30 kJ/mol, or 10% of ωB97M-V's.", "its_parts_kJ_per_mol": {"ωB97M-V electronic energy": 328.4, "spin–orbit shift": 0.0, "PBE0-D3(BJ) zero-point energy": -18.4, "heating to 298 K": 4.6}, "PBE0-D3(BJ)_entropy_at_298_K_J_per_mol_K": 157, "ωB97M-V_Gibbs_energy_at_1_bar_kJ_per_mol": {"298 K": 268, "500 K": 235, "700 K": 203}, "D3(BJ)_dispersion's_part_of_PBE0's_value_kJ_per_mol": 5.5}, "the_broken_bond_in_PBE0-D3(BJ)": {"ligand": "Me", "distances_Å": {"Ga–C": 1.953}, "bond_order": 0.87, "relaxed_force_constant_N_per_m": 234, "ligand's_intrinsic_charge_e": -0.3, "ligand's_Bader_charge_e": -0.4, "electronic_energy_to_part_the_unrelaxed_fragments_kJ_per_mol": 354, "their_relaxation_afterwards_kJ_per_mol": {"the rest": -2, "the ligand": -35}}, "ceilings_on_the_rate": {"method": "A rough ceiling, as no path was searched: the equilibrium constant, times the rate at which the two products would rejoin if every collision of hard spheres 5 Å across did so, and at most kT/h. A barrier to rejoining, a change of spin or the need to line up makes the real rate lower, perhaps by powers of ten. It's the forward rate alone, in the high-pressure limit, so a small molecule at a reactor's pressure can be far slower, and a surface far faster. The rates aren't checked against measurements, and an error of 10 kJ/mol changes one 8-fold at 300 °C. The methods share their entropies, whose error can be tenfold too, and isn't in the spread.", "200 °C": {"log10_of_the_rate_per_s": {"ωB97M-V": -16.4, "PBE0-D3(BJ)": -15.2, "r²SCAN-D4": -13.4, "ωB97M(2)": -16.8, "CCSD(T)": -16.7}, "spread_across_methods_in_powers_of_ten": 3.3, "in_ωB97M-V": {"set_by": "the products' parting", "ΔH_kJ_per_mol": 315, "log10_of_the_prefactor_of_exp(−ΔH/RT)_per_s": 18.3}}, "300 °C": {"log10_of_the_rate_per_s": {"ωB97M-V": -10.4, "PBE0-D3(BJ)": -9.4, "r²SCAN-D4": -7.9, "ωB97M(2)": -10.7, "CCSD(T)": -10.6}, "spread_across_methods_in_powers_of_ten": 2.8, "in_ωB97M-V": {"set_by": "the products' parting", "ΔH_kJ_per_mol": 314, "log10_of_the_prefactor_of_exp(−ΔH/RT)_per_s": 18.3}}, "400 °C": {"log10_of_the_rate_per_s": {"ωB97M-V": -6.1, "PBE0-D3(BJ)": -5.3, "r²SCAN-D4": -4.0, "ωB97M(2)": -6.4, "CCSD(T)": -6.3}, "spread_across_methods_in_powers_of_ten": 2.4, "in_ωB97M-V": {"set_by": "the products' parting", "ΔH_kJ_per_mol": 313, "log10_of_the_prefactor_of_exp(−ΔH/RT)_per_s": 18.2}}}, "species": [{"species": "GaMe2(OMe)", "name": "methoxodimethylgallium", "formula": "C3H9GaO", "spin": "singlet", "starts_relaxed": {"by the learned potential": 24, "by DFT, until clearly higher": 1}, "in_PBE0-D3(BJ)": {"bonds_to_the_centre": [{"ligand": "Me", "count": 1, "distances_Å": {"Ga–C": 1.943}, "bond_order": 0.89, "relaxed_force_constant_N_per_m": 245, "ligand's_intrinsic_charge_e": -0.29}, {"ligand": "Me", "count": 1, "distances_Å": {"Ga–C": 1.953}, "bond_order": 0.87, "relaxed_force_constant_N_per_m": 234, "ligand's_intrinsic_charge_e": -0.3}, {"ligand": "OMe", "count": 1, "distances_Å": {"Ga–O": 1.79}, "bond_order": 0.85, "relaxed_force_constant_N_per_m": 345, "ligand's_intrinsic_charge_e": -0.45}], "angles_degrees": {"C–Ga–C": [131], "C–Ga–O": [112, 116]}, "centre's_charge_e": {"intrinsic": 1.04, "Bader": 1.47}, "dipole_moment_D": 1.65, "highest_filled_level_eV": -7.46, "orbital_gap_eV": 7.05, "zero_point_energy_kJ_per_mol": 297.1, "entropy_at_298_K_J_per_mol_K": 392, "strongest_harmonic_infrared_bands_[cm⁻¹,km/mol]": [[603, 79], [775, 69], [1135, 185], [2985, 95], [3043, 60]], "atoms_Å": "Ga 0.000 0.000 0.000; C 1.284 -0.989 1.072; H 2.225 -0.441 1.146; H 0.910 -1.134 2.087; H 1.477 -1.963 0.623; C -0.790 1.771 0.236; H -0.553 2.410 -0.617; H -0.421 2.252 1.142; H -1.878 1.699 0.300; C -1.435 -0.432 -2.390; O -0.518 -0.913 -1.450; H -0.976 -0.396 -3.385; H -2.304 -1.098 -2.450; H -1.806 0.576 -2.160"}}, {"species": "GaMe(OMe)", "name": "methoxo(methyl)gallium", "formula": "C2H6GaO", "spin": "doublet", "⟨S²⟩_in_ωB97M-V": 0.754, "starts_relaxed": {"by the learned potential": 24, "by DFT, until clearly higher": 1}, "in_PBE0-D3(BJ)": {"bonds_to_the_centre": [{"ligand": "Me", "count": 1, "distances_Å": {"Ga–C": 1.99}, "bond_order": 0.92, "relaxed_force_constant_N_per_m": 179, "ligand's_intrinsic_charge_e": -0.24}, {"ligand": "OMe", "count": 1, "distances_Å": {"Ga–O": 1.794}, "bond_order": 0.92, "relaxed_force_constant_N_per_m": 325, "ligand's_intrinsic_charge_e": -0.43}], "angles_degrees": {"C–Ga–O": [112]}, "centre's_charge_e": {"intrinsic": 0.67, "Bader": 0.97}, "centre's_intrinsic_spin_population": 0.69, "dipole_moment_D": 0.92, "highest_filled_level_eV": -5.55, "orbital_gap_eV": 3.04, "zero_point_energy_kJ_per_mol": 200.4, "entropy_at_298_K_J_per_mol_K": 354, "strongest_harmonic_infrared_bands_[cm⁻¹,km/mol]": [[574, 76], [1133, 222], [2995, 125], [3056, 47], [3068, 39]], "atoms_Å": "Ga 0.000 0.000 0.000; C 1.817 -0.468 -0.661; H 2.519 0.222 -0.191; H 2.052 -1.496 -0.387; H 1.853 -0.370 -1.746; C -1.053 1.916 1.868; O 0.030 1.339 1.194; H -2.017 1.467 1.596; H -0.926 1.804 2.949; H -1.108 2.987 1.644"}}, {"species": "Me", "name": "methyl radical", "formula": "CH3", "smiles": "[CH3]", "spin": "doublet", "⟨S²⟩_in_ωB97M-V": 0.753}], "run_times": ["search over shapes, conformers and spins, with the learned potential OrbMol-v2, 3 runs (4 to 14 atoms): 14 to 46 s each on 4 vCPUs (AMD EPYC).", "PBE0-D3(BJ) relaxations and vibrations, in the DFT code, 3 runs (4 to 14 atoms): 14 to 120 s each on 4 vCPUs (AMD EPYC, Intel Xeon).", "single points in four functionals, with PBE0's charges and bond orders, in the DFT code, 3 runs (4 to 14 atoms): 15 to 87 s each on 4 vCPUs (AMD EPYC).", "CCSD(T) in a triple-zeta basis, and MP2 in a quadruple-zeta one, in the DFT code (14 atoms): 48 s on 16 vCPUs (AMD EPYC).", "CCSD(T) in a triple-zeta basis, and MP2 in a quadruple-zeta one, in the DFT code (10 atoms): 147 s on 8 vCPUs (AMD EPYC).", "CCSD(T) in a triple-zeta basis, and MP2 in a quadruple-zeta one, in the DFT code (4 atoms): 4 s on 4 vCPUs (AMD EPYC).", "PBE0-D3(BJ) single points of the two unrelaxed fragments, in the DFT code (10 atoms): 6 s on 4 vCPUs (AMD EPYC)."]}